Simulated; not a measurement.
{"formula": "CaLa2Te4", "space_group": "Cmcm", "property": "Bader charges", "method": {"name": "r²SCAN+rVV10, with Bader's analysis of the density", "program": "our DFT code", "known_error": "In our tests on over 100 crystals, our DFT code's and VASP's mean charges of an element differed by 0.01 e in the median, and by about 0.3 e at most, in perchlorates, where our DFT code's match a calculation with all the electrons."}, "notes": ["Sites are numbered by element in the order of the structure's list, and are given only where an element's atoms differ by 0.05 e or more.", "A Bader charge is not an oxidation state: in a salt it's usually smaller, and in an alloy it also counts how the atoms share the space.", "Our own script averages the atoms' charges, and gives any maximum of the density on a bond between two like atoms of a non-metal or metalloid to those atoms.", "The values leave out spin–orbit coupling.", "The remaining notes are on the crystal's structure and ground state.", "Without spin–orbit coupling, a narrow gap in r²SCAN+rVV10 of a compound of Sb, Te, Hg or Tl can be too wide as well as too narrow.", "With spin–orbit coupling a gap in r²SCAN+rVV10 is usually too narrow, so it needn't be nearer the real one than the gap without."], "values": {"mean_charges_e": {"Ca": 1.52, "La": 1.74, "Te": -1.25}, "charges_of_unlike_sites_e": {"Te1": -1.21, "Te2": -1.27, "Te3": -1.26}, "mean_basin_volumes_Å3": {"Ca": 16.3, "La": 23.6, "Te": 48.7}}, "structure": {"cell": {"a": 4.485, "b": 14.909, "c": 15.435}, "sites": [["Ca", "4c", 0, 0.1171, 0.25], ["La", "8f", 0, 0.3655, 0.073], ["Te", "4a", 0, 0, 0], ["Te", "4c", 0, 0.47, 0.25], ["Te", "8f", 0, 0.2782, 0.6224]], "relaxed_in": "r²SCAN+rVV10", "starting_structure": "a calculated one from the Alexandria database"}, "ground_state": {"method": "r²SCAN+rVV10", "program": "our DFT code", "energy_above_hull_meV_per_atom": 111, "magnetic_order": "none"}, "notes_on_the_results": {"notes": ["The remaining notes are on the crystal's structure and ground state.", "Another structure of this formula, one from the Materials Project in space group I-42d, lies 92 meV per atom below the crystal."]}, "run_times": {"this_property": ["Our DFT code, r²SCAN+rVV10 single point with Bader charges (14 atoms, 80 k-points): 63 s on 4 vCPUs (Intel Xeon)."]}}